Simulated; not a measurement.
{"formula": "ZrSeS", "space_group": "P3m1", "property": "the gap and the moments in a hybrid functional", "method": {"name": "a hybrid functional, starting from the crystal as relaxed in r²SCAN+rVV10", "program": "dft", "settings": {"hybrid": "PBE0"}, "run_in": "PBE0", "as_run": ["The DFT code calculated the crystal as relaxed in r²SCAN+rVV10, with no atom moved, in PBE0, which has 25% exact exchange at every range, with the rest of exchange and correlation from PBE."], "in_general": "Bands and any moments are made self-consistent in the hybrid from the ground state's magnetic order, with atoms held and without spin–orbit coupling. The less a crystal screens, the more exact exchange it needs. In our tests against 125 nonmagnetic solids' measured gaps, HSE06 was mostly nearer where PBE0 gave under 5 eV, which averaged 0.5 too wide. PBE0 was nearer above. Beyond 6.5 eV both fell short. The DFT code gives the levels and the moments, and our own scripts find the band edges among them.", "caveats": ["Real crystals have S and Se mixed at random. This is an ordered model, with S on one side of each layer and Se on the other."]}, "notes": ["The DFT code calculated the crystal as relaxed in r²SCAN+rVV10, with no atom moved, in PBE0, which has 25% exact exchange at every range, with the rest of exchange and correlation from PBE."], "structure": {"cell": {"a": 3.731, "c": 6.029}, "sites": [["Zr", "1a", 0, 0, 0], ["Se", "1b", "1/3", "2/3", 0.2686], ["S", "1c", "2/3", "1/3", 0.7697]], "relaxed_in": "r²SCAN+rVV10", "starting_structure": "a calculated one from the Materials Project"}, "values": {"band_gap_by_PBE0_in_eV": 1.95}, "notes_on_the_results": {"notes": ["Band gap (PBE0): 1.95 eV, indirect, from Γ to L. The least direct gap is 2.69 eV, at Γ. r²SCAN+rVV10's own gap is 0.91 eV, and its least direct gap is 1.56 eV."]}, "run_times": {"this_calculation": ["PBE0 single point (3 atoms, 243 k-points): 20 s on 16 vCPUs (AMD EPYC).", "PBE0 single point with band energies (3 atoms, 243 k-points, bands at 3 k-points): 25 s on 16 vCPUs (Intel Xeon).", "Together these used 12 vCPU-minutes."]}}